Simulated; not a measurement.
{"formula": "La2Ni4IrSb3", "space_group": "P-4m2", "property": "electric field gradients and quadrupole couplings", "method": {"name": "r²SCAN", "program": "our DFT code", "known_error": "These runs use our DFT code's usual PAW data, as the ground state did."}, "notes": ["The gradients are for atoms at rest. Vzz is the tensor's principal value of largest size. A coupling is the size of eQVzz/h, for the isotope's tabulated quadrupole moment Q (Stone, IAEA, INDC(NDS)-0833, 2021). A site's number counts its element's sites in the structure's order.", "Spin–orbit coupling is left out, which can move the gradients at and beside Ir and Sb. In our tests it moved some heavy elements' by next to nothing, and Bi's in Bi₂Se₃ by over half.", "The gradients are those of the magnetic state, whose order, uneven filling of the orbitals or slight distortion can give a site a gradient or an asymmetry that the structure's symmetry forbids. Where it makes a site's atoms differ, the largest is given. An NQR line leaves out the hyperfine field of that order, which would split it.", "The remaining notes are on the crystal's structure and ground state.", "The magnetic orders were compared without spin–orbit coupling, which is strong on Ir, and can change which is lowest.", "r²SCAN can give a metal moments that are too large, or that the real one lacks, and can choose the wrong order."], "caution": "Some of these results are doubtful; see the notes after them.", "structure": {"cell": {"a": 4.363, "c": 10.14}, "sites": [["La", "2g", 0, 0.5, 0.2495], ["Ni", "1a", 0, 0, 0], ["Ni", "1b", 0.5, 0.5, 0], ["Ni", "2g", 0, 0.5, 0.622], ["Ir", "1c", 0.5, 0.5, 0.5], ["Sb", "1d", 0, 0, 0.5], ["Sb", "2g", 0, 0.5, 0.8728]], "relaxed_in": "r²SCAN", "starting_structure": "a calculated one from the Alexandria database"}, "values": {"sites": {"La": {"Vzz_1e21_V_per_m2": 1.7, "asymmetry": 0.51, "isotope": "139La", "quadrupole_coupling_size_MHz": 8.49, "highest_NQR_line_MHz": 1.77}, "Ni1": {"Vzz_1e21_V_per_m2": 0.41, "asymmetry": 0.0, "isotope": "61Ni", "quadrupole_coupling_size_MHz": 1.59, "highest_NQR_line_MHz": 0.796}, "Ni2": {"Vzz_1e21_V_per_m2": 0.94, "asymmetry": 0.0, "isotope": "61Ni", "quadrupole_coupling_size_MHz": 3.7, "highest_NQR_line_MHz": 1.85}, "Ni3": {"Vzz_1e21_V_per_m2": -0.91, "asymmetry": 0.91, "isotope": "61Ni", "quadrupole_coupling_size_MHz": 3.57, "highest_NQR_line_MHz": 2.02}, "Ir": {"Vzz_1e21_V_per_m2": 7.96, "asymmetry": 0.0, "Vzz_axis": "along c", "isotope": "191Ir", "quadrupole_coupling_size_MHz": 157, "highest_NQR_line_MHz": 78.5}, "Sb1": {"Vzz_1e21_V_per_m2": -14.3, "asymmetry": 0.0, "isotope": "121Sb", "quadrupole_coupling_size_MHz": 188, "highest_NQR_line_MHz": 56.4}, "Sb2": {"Vzz_1e21_V_per_m2": 3.94, "asymmetry": 0.06, "isotope": "121Sb", "quadrupole_coupling_size_MHz": 51.7, "highest_NQR_line_MHz": 15.5}}}, "ground_state": {"method": "r²SCAN", "program": "our DFT code", "energy_above_hull_meV_per_atom": 76, "magnetic_order": "antiferromagnetic", "kind_of_order_is_decided_in_this_method": false}, "notes_on_the_results": {"notes": ["By Löwdin's projections in our DFT code, Ir's d orbitals hold 8.16 electrons, and dxy + dx²−y² − (dxz + dyz)/2 − dz² is +0.03, with z along the axis of Vzz. These counts move charge from anions to cations, so they compare only between sites with like neighbours, and to about 0.03 electron. A positive imbalance makes Vzz more positive, but uneven p orbitals, which aren't counted, often outweigh it.", "The gradient at Ir is less sure than the known error says.", "The gradient at Ni1, Ni2 and Ni3 is less sure than the known error says. In our repeats of gradients over 0.3 × 10²¹ V/m² that passed our other checks, our DFT code's and VASP's sizes differed by over a quarter at 17 of 48 sites of Ni, against 4% of the sites of most other elements.", "At La, Ni1, Ni2, Ni3, Sb1 and Sb2, a coarser mesh of k-points may change the gradient by up to a quarter, or by 0.04 × 10²¹ V/m² where it is small.", "Where the asymmetry is near 1, Vzz's sign and axis say little.", "The remaining notes are on the crystal's structure and ground state.", "The magnetic order is undecided, since the lowest states are too close to rank with confidence."]}, "run_times": {"this_property": ["Our DFT code, r²SCAN single point with electric field gradients (20 atoms, 484 k-points, spin-polarised): 2.0 min on 16 vCPUs (Intel Xeon).", "Our DFT code, r²SCAN single point with electric field gradients on a coarser k-mesh as a check (20 atoms, 256 k-points, spin-polarised): 6.2 min on 16 vCPUs (Intel Xeon).", "Our DFT code, r²SCAN single point (20 atoms, 256 k-points, spin-polarised): 91 s on 16 vCPUs (AMD EPYC).", "Together these used 2.6 vCPU-hours."]}}